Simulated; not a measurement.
{"formula": "Cs2Mg2S3", "space_group": "C2/m", "property": "relaxed structure and formation energy", "method": {"name": "r²SCAN+rVV10", "program": "dft"}, "notes": ["A learned potential took the relaxation's first steps, and DFT finished it. No distortion of lower symmetry was looked for, except any that an order of spins or orbitals brings, so the crystal may be unstable against one.", "The hull is built from a list of measured and predicted phases of these elements, in the same method. Most of those were relaxed by a learned potential and then loosely by DFT, which in a few left the potential's cell as it was.", "A label such as S1 counts that element's sites, in the structure's order.", "The formation energy is relative to bcc Cs, hcp Mg and orthorhombic S₈.", "Our list of phases has no other structure of this formula, so none was compared.", "The gap in r²SCAN+rVV10 is typically 20 to 30% too narrow, by our tests."], "structure": {"cell": {"a": 13.685, "b": 4.159, "c": 8.591, "beta": 123.27}, "sites": [["Cs", "4i", 0.4294, 0, 0.6446], ["Mg", "4i", 0.1916, 0, 0.0658], ["S", "2a", 0, 0, 0], ["S", "4i", 0.1955, 0, 0.7775]], "relaxed_in": "r²SCAN+rVV10", "before_relaxation": {"source": "a calculated one from the Alexandria database", "space_group": "C2/m", "cell": {"a": 13.889, "b": 4.236, "c": 8.683, "beta": 122.79}, "sites": [["Cs", "4i", 0.4329, 0, 0.6527], ["Mg", "4i", 0.1913, 0, 0.0646], ["S", "2a", 0, 0, 0], ["S", "4i", 0.1992, 0, 0.7813]]}}, "values": {"formation_energy_eV_per_atom": -1.584, "energy_above_hull_meV_per_atom": 22, "cohesive_energy_eV_per_atom": 3.64, "band_gap_eV": 2.94, "gap_is_direct": false, "least_direct_gap_eV": 2.98, "density_g_per_cm3": 3.34, "volume_Å3_per_atom": 29.2, "magnetic_order": "none", "dimensions_of_bonding": 3, "is_polar": false, "nearest_neighbours_Å": {"Mg–S": 2.36, "Cs–S": 3.37}, "neighbours": {"Cs": "7 S at 3.37 to 3.94 Å and 1 Cs at 3.90 Å", "Mg": "4 S (1 at 2.36, 2 at 2.50 and 1 at 2.51 Å) [MgS₄ tetrahedron, angles 101 to 114°]", "S1": "2 Mg at 2.36 Å (180° apart) and 4 Cs at 3.37 Å", "S2": "3 Mg (2 at 2.50 and 1 at 2.51 Å) and 5 Cs (2 at 3.69, 2 at 3.79 and 1 at 3.94 Å)"}, "shortest_distances_of_other_pairs_Å": {"Mg–Mg": 3.18}, "lowest_mixture_of_other_formulas": [{"formula": "Cs2Mg3S4", "space_group": "Ibam", "share_of_atoms": 0.643, "formation_energy_eV_per_atom": -1.639, "structure_is_by_analogy": true}, {"formula": "Cs2MgS2", "space_group": "Ibam", "share_of_atoms": 0.357, "formation_energy_eV_per_atom": -1.547, "structure_is_from": "OQMD"}], "energy_above_that_mixture_meV_per_atom": 22}, "notes_on_the_results": {"notes": ["Through its 4 S, Mg shares edges with 2 Mg, and corners with 3 Mg (Mg–S–Mg 113 to 180°). That count leaves out Cs.", "The relaxed crystal is itself among the listed phases, one from Alexandria.", "No moments survive from a start with parallel spins.", "The band gap is indirect, from the zone-boundary point k = (1, 0, −0.5) to Γ. The least direct gap lies at Γ. Here k is in the reciprocal axes of the conventional cell."], "on_the_method": {"known_error": "On compounds with a large volume per atom in our tests, it missed measured formation enthalpies by 0.06 eV per atom and volumes by 1.7% on average. Its competing phases and elements may have used any of our builds. Put on one zero, their energies agreed within 0.13 meV per atom in nine of ten, but about one magnetic run in fifty ended in another state."}}, "run_times": {"relaxation_and_ground_state": ["The learned potential PET-MAD, first guess at the structure, which DFT may not use (7 atoms): 16 s on 4 vCPUs (AMD EPYC).", "r²SCAN+rVV10 single point, 2 runs (7 atoms): 13 s (200 k-points) and 19 s (48 k-points, spin-polarised) on 4 vCPUs (Intel Xeon).", "r²SCAN+rVV10 relaxation (7 atoms, 48 k-points, 4 steps): 20 s on 4 vCPUs (Intel Xeon).", "r²SCAN+rVV10 single point with band energies, 2 runs (7 atoms, 48 k-points): 8 s (bands at 10 k-points) and 12 s (bands at 88 k-points) on 4 vCPUs (Intel Xeon).", "Together these used 5.9 vCPU-minutes."]}}